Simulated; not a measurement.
{"formula": "LaAgIn2", "space_group": "Cmcm", "property": "surface energy and work function", "of": {"face": "(0 0 1)", "terminations": ["half a plane of In, with In at 0.73 Å beneath it as cut", "half a plane of In, with LaAg at 1.46 Å beneath it as cut"]}, "method": {"name": "r²SCAN on a slab", "program": "dft", "known_error": "In our r²SCAN tests, work functions were 0.2 eV too low on average and up to 0.7 (37 faces of 16 crystals), and five elements' mean surface energies within 21% of measurement; compounds' are untested."}, "notes": ["The surface stress is rough: in our test on one face of a metal, it went from 0.8 to 1.9 N/m with the mesh and the thickness.", "The cut leaves half of one plane on each side, and a face that ends in a whole plane can have very different values.", "The cut breaks 16.4 La–In (3.31 to 3.77 Å), 9.1 Ag–In (2.93 to 2.97 Å), 3.6 In–In (2.93 to 2.94 Å) and 3.6 La–Ag (3.86 Å) bonds per nm², for the two new faces together.", "The slab's two sides differ, so its energy and stress are their means, and any pair of numbers is in the order of the terminations.", "The slab is bare and stoichiometric. A learned potential (PET-OMat) chose its cut and starting positions, from which r²SCAN relaxed it, with its middle held. A reconstruction may have been missed, and no other thickness was tried."], "values": {"mean_surface_energy_J_per_m2": 0.98, "work_function_eV": [4.24, 3.69], "mean_tensile_surface_stress_averaged_over_directions_N_per_m": 1.2, "outer_atoms_move_out_from_slab_middle_A": [{"In": -0.13}, {"In": -0.16}]}, "structure": {"cell": {"a": 4.893, "b": 11.24, "c": 7.319}, "sites": [["La", "4c", 0, 0.0923, 0.25], ["Ag", "4c", 0, 0.7998, 0.25], ["In", "8f", 0, 0.3733, 0.0501]], "relaxed_in": "r²SCAN", "starting_structure": "a calculated one from the Alexandria database", "slab": {"atoms": 32, "thickness_A": 14.6, "surface_cell": {"a": 6.13, "b": 9.24, "gamma": 76.1}}}, "ground_state": {"method": "r²SCAN", "program": "dft", "energy_above_hull_meV_per_atom": 6, "magnetic_order": "none"}, "notes_on_the_results": {"notes": ["Another cut of this face gives 0.95 J/m², as the mean of its two sides."]}, "run_times": {"this_property": ["The learned potential PET-OMat, first guess at the structure, which DFT may not use (8 atoms): 11 s on 4 vCPUs (AMD EPYC).", "The learned potential PET-OMat, screening and relaxations of candidate slabs, 3 runs (at most 112 atoms): from 37 s (1 face) to 2.4 min (13 faces) on 16 vCPUs (AMD EPYC), summing to 3.6 min.", "r²SCAN relaxation in a fixed cell, 5 runs (cell with vacuum): from 32 s (24 atoms, 40 k-points, 5 steps) to 1.9 min (32 atoms, 24 k-points, 5 steps) on 16 vCPUs (Intel Xeon), summing to 5.7 min.", "r²SCAN single point, 9 runs: from 10 s (8 atoms, 1,152 k-points) to 2.4 min (32 atoms, 54 k-points, cell with vacuum) on 16 vCPUs, summing to 7.7 min.", "Together these used 4.6 vCPU-hours.", "These runs were for 5 cuts of its faces together."]}}